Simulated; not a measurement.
{"formula": "Ca3PdPt6B2", "space_group": "R-3m", "property": "optical response and colour of a metal", "method": {"name": "r²SCAN", "program": "dft", "known_error": "In our tests on 21 metals, its reflectance near 633 nm missed the measured one by 4 percentage points in the median, but by 19 to 28 in copper, TiN and AuAl₂, and in an earlier test by 38 in VN."}, "notes": ["The spectrum is that of independent particles, without local fields or spin–orbit coupling. The free electrons' damping isn't calculated, but taken as 0.1 eV. The transitions between bands are smeared by 0.1 eV, and their lifetimes, which would smooth peaks and dips, are left out.", "A reflectance is a flat surface's at normal incidence, and the colour is that of its mirror reflection in daylight. They and ε are means over polarisations. The film is free-standing and has that mean ε, and the sunlight is AM1.5G. The sphere is far smaller than the wavelength, and a value for a range is a mean over photon energy.", "The lowest plasmon is taken as the first energy at which ε₁ rises through zero with an ε₂ under 2, or under 5 if that zero is sharp."], "values": {"unscreened_plasma_energy_of_free_electrons_eV": 3.3, "least_unscreened_plasma_energy_over_polarisations_eV": 2.86, "polarisation_of_plasmon_and_onset": "along c", "lowest_plasmon_eV": null, "interband_onset_eV": null, "reflectance_percent": {"450 nm": 51, "550 nm": 55, "633 nm": 64, "650 nm": 65}, "permittivity_at_633_nm": {"ε1": -8.7, "ε2": 17}, "interband_ε2": {"0.5 eV": 44, "0.75 eV": 44, "1 eV": 45, "1.25 eV": 41, "1.5 eV": 35, "2 eV": 16, "3 eV": 10, "5 eV": 5.5}, "plasmonic_quality_−ε1/ε2_at_633_nm": 0.52, "colour_CIELAB": {"L*": 80, "a*": 4, "b*": 5, "C*": 7}, "sunlight_absorbed_by_an_opaque_piece_percent": 39, "daylight_through_a_10_nm_film_percent": 30, "width_of_hyperbolic_range_eV": 0.0, "absorption_of_a_small_sphere_in_water_um2_per_um3": {"400 to 700 nm": 20, "700 to 1350 nm": 3.8}, "mean_interband_ε2_from_800_to_2500_nm": 43}, "structure": {"cell": {"a": 5.494, "c": 22.721}, "sites": [["Ca", "3a", 0, 0, 0], ["Ca", "6c", 0, 0, 0.1434], ["Pd", "3b", 0, 0, 0.5], ["Pt", "18h", 0.1663, 0.8337, 0.3993], ["B", "6c", 0, 0, 0.3322]], "relaxed_in": "r²SCAN", "starting_structure": "a calculated one from the Open Quantum Materials Database"}, "ground_state": {"method": "r²SCAN", "program": "dft", "energy_above_hull_meV_per_atom": 0, "magnetic_order": "none"}, "notes_on_the_results": {"notes": ["The free electrons' plasma energy is 3.30 eV (2.9 across c and 4.0 along c). The plasmon is given for light polarised along c, where the crystal conducts best. That polarisation's ε₁ first rises through zero at 0.91 eV, but with an ε₂ of 53 that is too damped to count as a plasmon. That polarisation has no plasmon up to 24 eV.", "For light polarised along c, the ε₂ of the transitions between bands is already over 1 at 0.3 eV, the lowest energy that is looked at, so no onset is given.", "At 633 nm, by axis, ε is −5.4 + 18i across c and −15 + 14i along c. Depending on the polarisation, it reflects 59% across c and 74% along c, a contrast of 15 points.", "The absorption of a small sphere of it in water has no strong, clear peak between 0.5 and 5 eV, but rises to 67 μm² per μm³ by 5 eV. The sphere's plasmon needs ε₁ near −3.5 and a small ε₂.", "From 4.47 eV to 4.97 eV, ε₁ is negative for one polarisation and positive for another, and that is the widest of several such stretches. But to count as hyperbolic it has to be larger in size than ε₂ in both, and no such range is 0.05 eV wide. Within that stretch it comes nearest at 4.64 eV, where ε is 0.40 + 6.4i across c and −0.89 + 4.9i along c."]}, "run_times": {"this_property": ["r²SCAN single point with independent-particle optics (12 atoms, 320 k-points, 192 bands, k·p interpolation between the k-points): 2.5 min on 4 vCPUs (AMD EPYC)."]}}